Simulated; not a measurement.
{"formula": "AgNO3", "space_group": "R3c", "property": "orbital make-up of the electronic states", "method": {"name": "r²SCAN, with Löwdin's projections of the states", "program": "our DFT code", "known_error": "In our tests on 61 crystals, our DFT code and VASP agreed within 0.05 eV on a centre and 1 point on a share nine times in ten, but another choice of orbitals often changes a share by 10 to 60% of itself, and typically moves a centre by 0.1 eV, or by 0.3 for an early metal's d and 0.7 for a metal's p."}, "notes": ["Our DFT code projects the states on free atoms' orbitals, made orthogonal by Löwdin's method, and our own script averages over energy, so counts and shares are approximate.", "A shell's centre is the mean energy of the middle 80% of its filled states, over all its element's atoms, and its marks are the means around their 10% and 90% points. Its count includes its share of the bonds, so a formally empty shell has one too.", "What a shell has below the lowest energy that is counted, as in the 2s bands of N, O and F, is left out, so its count can be short.", "Energies are from the valence-band top, and states are counted down to −12 eV. A shell may have gaps between its marks, so its centre is a mean and needn't be a level. Weight in a distant band can pull a mark far out, and the centre too.", "The shares of the highest filled and the lowest empty state are means over any states that are degenerate with them. Those within 0.3 eV can differ, since a flatter band nearby can outweigh that state.", "The rest of the states lies in shells that aren't named, such as most elements' outer s, or in no orbital, as between the atoms. Most metals' empty p shells aren't projected on, so their neighbours' counts and shares take in part of that weight.", "The remaining notes are on the crystal's structure and ground state.", "r²SCAN puts Cu's and Ag's filled d levels too high, so such a compound's gap is typically 0.8 to 1.5 eV too narrow, and can close."], "values": {"filled_shells": {"Ag 4d": {"electrons_per_atom": 9.9, "centre_eV": -1.23, "lower_mark_eV": -2.8, "upper_mark_eV": -0.3}, "N 2p": {"electrons_per_atom": 1.8, "centre_eV": -8.64, "lower_mark_eV": -9.0, "upper_mark_eV": -7.7}, "O 2p": {"electrons_per_atom": 4.5, "centre_eV": -4.23, "lower_mark_eV": -9.1, "upper_mark_eV": -0.9}}, "shares_within_0.3_eV_of_the_valence_band_top_percent": {"Ag 4d": 56, "O 2p": 43, "N 2p": 1, "the rest": 1}, "shares_within_0.3_eV_of_the_conduction_band_bottom_percent": {"O 2p": 43, "N 2p": 34, "Ag 4d": 2, "the rest": 21}, "shares_of_the_highest_filled_state_percent": {"Ag 4d": 50, "O 2p": 48, "N 2p": 1, "the rest": 1}, "shares_of_the_lowest_empty_state_percent": {"O 2p": 44, "N 2p": 34, "Ag 4d": 1, "the rest": 21}}, "structure": {"cell": {"a": 5.155, "c": 16.389}, "sites": [["Ag", "6a", 0, 0, 0], ["N", "6a", 0, 0, 0.2246], ["O", "18b", 0.1264, 0.398, 0.3906]], "relaxed_in": "r²SCAN", "starting_structure": "a calculated one from the Materials Project"}, "ground_state": {"method": "r²SCAN", "program": "our DFT code", "energy_above_hull_meV_per_atom": 0, "magnetic_order": "none"}, "run_times": {"this_property": ["Our DFT code, r²SCAN single point with density of states (10 atoms, 6×6×6 k-mesh, 13×13×13 k-mesh for the density of states): 23 s on 16 vCPUs (AMD EPYC)."]}}